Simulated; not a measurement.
{"formula": "TiPdZn6", "space_group": "Amm2", "property": "magnetic ground state among collinear orders", "method": {"name": "r²SCAN", "program": "dft", "known_error": "On metals with no moment on V to Ni or in an f shell in our tests, it told rightly whether a magnet has a net moment or is an antiferromagnet in 4 of 7, gave moments to 7 of 18 that have no magnetic order, and made weak magnets' moments several times too large. Its competing phases and elements may have used any of our builds. Put on one zero, their energies agreed within 0.13 meV per atom in nine of ten, but about one magnetic run in fifty ended in another state."}, "notes": ["The moments are spins alone, and a site's is that within a sphere whose radius is about 0.4 of its atom's shortest bond.", "r²SCAN can give a metal moments that are too large, or that the real one lacks, and can choose the wrong order."], "caution": "Some of these results are doubtful; see the notes after them.", "structure": {"cell": {"a": 4.232, "b": 5.889, "c": 9.203}, "sites": [["Ti", "2a", 0, 0, 0], ["Pd", "2b", 0.5, 0, 0.2806], ["Zn", "2a", 0, 0, 0.4684], ["Zn", "2b", 0.5, 0, 0.8146], ["Zn", "4d", 0, 0.2245, 0.7321], ["Zn", "4e", 0.5, 0.2289, 0.5462]], "relaxed_in": "r²SCAN", "starting_structure": "a calculated one from the Alexandria database"}, "values": {"magnetic_order": "antiferromagnetic", "kind_of_order_is_decided_in_this_method": true, "net_moment_μB_per_formula_unit": 0.0, "site_moments_μB": {"Ti": [0.73, -0.73]}, "list_of_orders": [{"order": "the ground state's order (spins opposed in all of the Ti–Ti pairs at 4.25 Å, half at 5.46 Å and all at 5.84 Å)", "energy_meV_per_magnetic_atom": -5.6}, {"order": "parallel spins (0.5 μB on Ti)", "energy_meV_per_magnetic_atom": 0}, {"order": "spins opposed in none of the Ti–Ti pairs at 4.25 Å, all at 5.46 Å and none at 5.84 Å (0.6 μB on Ti)", "energy_meV_per_magnetic_atom": 1.7}, {"order": "spins opposed in none of the Ti–Ti pairs at 4.25 Å, half at 5.46 Å and all at 5.84 Å (0.4 μB on Ti)", "energy_meV_per_magnetic_atom": 8.1}]}, "ground_state": {"method": "r²SCAN", "program": "dft", "energy_above_hull_meV_per_atom": 80}, "notes_on_the_results": {"notes": ["By their coarse meshes of k-points, the list's energies can be several meV off.", "Another structure of this formula, one from Alexandria in space group P4/mmm, lies 70 meV per atom below the crystal.", "Spins are opposed in all of the Ti–Ti pairs at 4.23 Å and in half at 5.46 Å. The spins form alternating (111) layers, 3.2 Å apart.", "This is the lowest state found from eight collinear starts. The list's distances and energies, per Ti, are from rougher runs with fewer k-points, on the structure relaxed from parallel spins. With the two compared states relaxed and with the full k-points, this state lies 9.8 meV per Ti below parallel spins. The list leaves out further states, from +9.9 up."]}}